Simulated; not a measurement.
{"formula": "HfSn2", "space_group": "P6_222", "property": "Bader charges", "method": {"name": "r²SCAN, with Bader's analysis of the density", "program": "our DFT code", "known_error": "In our tests on over 100 crystals, our DFT code's and VASP's mean charges of an element differed by 0.01 e in the median, and by about 0.3 e at most, in perchlorates, where our DFT code's match a calculation with all the electrons."}, "notes": ["A Bader charge is not an oxidation state: in a salt it's usually smaller, and in an alloy it also counts how the atoms share the space.", "Our own script averages the atoms' charges, and gives any maximum of the density on a bond between two like atoms of a non-metal or metalloid to those atoms.", "Electrons between the atoms, as in an electride, count as an atom's unless the density has a maximum there.", "The values leave out spin–orbit coupling."], "values": {"mean_charges_e": {"Hf": 1.25, "Sn": -0.63}, "mean_basin_volumes_Å3": {"Hf": 16.9, "Sn": 25.0}}, "structure": {"cell": {"a": 5.505, "c": 7.637}, "sites": [["Hf", "3c", 0.5, 0, 0], ["Sn", "6i", 0.1673, 0.3346, 0]], "relaxed_in": "r²SCAN", "starting_structure": "a calculated one from the Materials Project"}, "ground_state": {"method": "r²SCAN", "program": "our DFT code", "energy_above_hull_meV_per_atom": 0, "magnetic_order": "none"}, "run_times": {"this_property": ["Our DFT code, r²SCAN single point with Bader charges (9 atoms, 567 k-points): 28 s on 4 vCPUs (AMD EPYC)."]}}